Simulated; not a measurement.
{"film": "amorphous SnO₂", "gas": "He", "method": "Plane-wave PAW DFT in VASP 6.6.1, at Γ, in fixed periodic cells with one neutral molecule or atom of the gas. The learned potential PET-MAD-S 1.6, with D3, proposed the sites and paths, and chose the optimiser's steps. Any structure here was then relaxed on r²SCAN+rVV10's own forces, with a cutoff of 400 eV and VASP's standard PAW datasets for most non-metals. Those settings also gave the vibrations, and leave multiple bonds such as N₂'s about 1% too long. Energies are single points at those structures, with more accurate datasets and a cutoff of 600 eV, in r²SCAN+rVV10, rev-vdW-DF2, PBE0-D3(BJ) and r²SCAN. The last lacks long-range dispersion, and any of them may prefer another site or path than the first's. Spin is assumed to be absent. Energies have no zero-point or thermal term, unless they say so.", "cells": "The film is modelled by 6 periodic cells, with no surface, which were chosen from 8 for a low energy and a wide gap. First the learned potential PET-MAD-S 1.6 quenched them from the melt at a median of about 60 K/ps, with springs to keep hot anions from pairing. r²SCAN, in an earlier build of our DFT code, then aged each by keeping whichever of over 100 local disturbances lowered it, and r²SCAN+rVV10 relaxed it to zero stress. This case tried 5 of them, with their atoms relaxed again in VASP.", "check_against_measurements": "This case has no verdict of its own. r²SCAN+rVV10's medians, with zero-point energy, were compared with measurements by marks that were set beforehand. Plain, melt-quenched amorphous SiO₂ passes, against silica glass. For He, Ne, H₂, O₂, Ar and N₂ the barriers to diffusion are off by 0.11 eV (14%) on average, and the permeabilities, at 200 to 1,000 °C, by a factor of 5. With Kr too, the permeabilities' activation energies are off by 0.16 eV (19%). Ar's barriers are too high, and O₂'s and N₂'s too low. SiO₂ of ordinary density that was built by bond switching is too open: its permeabilities are about 30 times too high, and their activation energies just miss their mark of 25%. A looser set of four barriers to diffusion, whose real films may differ from these cells, is off by 44%, and misses its mark of 35%. He's in amorphous ZrSiO₄ is within 1%, and water's is too low by under 10% in SiO₂ and by about a quarter in porous SiCOH, but H₂'s in hydrogenated carbon is six times too high. Against membranes that probably have pores or defects, with no mark, the activation energies of He and H₂ in SiC:H are six to eight times too high, and in the most methylated SiCOH, He's is about 20% too high and CO₂'s a third of the measured one. So a deposited film may pass a gas far more easily than these cells do.", "known_errors": "These are of the barrier to permeation in r²SCAN+rVV10, with percentages of the values' mean size. A case's cells scatter by 0.42 eV (37%) on average, as a standard deviation, so a median of five is itself rough. In cells of 22 films, nearly all of light elements, eight k-points or single points in a second code (our DFT code) each moved it by under 0.01 eV (under 1%) on average. Relaxing at the final settings moved it by 0.02 eV (1%), mostly through one cell that fell by a fifth. In the learned potential, eight copies of the cell with one molecule lowered it by 0.04 eV (3%) on average, and by up to 0.12 eV, in the 20 that converged. A harder search from another seed gave the same value, to 0.03 eV, in 24 of 28 cells, a lower one in two, a higher one in one, and no path in one. ", "film_alone": {"atoms_in_a_cell": {"O": 70, "Sn": 35}, "density_g_per_cm3": 6.69, "median_gap_at_Γ_eV": {"r²SCAN+rVV10": 1.2, "rev-vdW-DF2": 0.68, "PBE0-D3(BJ)": 2.98, "r²SCAN": 1.22}}, "definitions": "A cell's path is the lowest that was found on which the gas can go on without end, in any one direction, through the periodic film. A window is a narrow place between two voids, and a top is a maximum of the energy along a path. The barrier to permeation is the highest top's energy minus the free gas's, and is negative where the whole path lies below that. The barrier to diffusion is that top's energy minus the cell's lowest site's, for a gas that has come to equilibrium among the sites. The gas has to stay whole, with no new covalent bond, though it may bind to a metal's ion, and H₂O, NH₃, HF and H₂ to any cation. Nothing here includes pinholes, cracks, grain boundaries, pores wider than a cell or transport after a reaction, any of which can carry far more in a real film. The potential searched the windows, dropping any hop in which the gas reacts, and it alone shows that a path joins up. DFT converged those of its tops that could be the highest, and their rivals, and then relaxed to both sides of the highest. A ring is a loop of the film's bonds at that top. The gas is followed in straight lines from the top to the minima on both sides, and may cross the smallest ring well before or after the top, which counts only if that ring is still whole. A larger ring is also named if one was found around the gas at the top. A top's lowest vibration is taken for the one along the path, and is left out. The gas's vibrations are harmonic, with the film held. One whose force constant is negative or under 0.05 eV/Å² is listed as soft, and is raised to that wherever it's used. The film's strain energy is that of its atoms as they stand, with the gas taken away, minus the relaxed film's. Two of the film's atoms count as bonded up to 0.33 Å beyond their covalent radii's sum, but not a metal to a metal, Si or Ge, nor two cations that only share an edge. A bond is listed as broken or made only if their distance also changes by more than 0.5 Å.", "cells_with_a_value": 5, "median_barrier_to_permeation_eV": {"r²SCAN+rVV10": 1.67, "rev-vdW-DF2": 1.66, "PBE0-D3(BJ)": 1.72, "r²SCAN": 1.75}, "methods_with_dispersion_agree_on_that": {"on_the_sign": true, "spread_eV": 0.06, "as_a_percent_of_r²SCAN+rVV10's": 4}, "median_barrier_to_diffusion_eV": {"r²SCAN+rVV10": 1.38, "rev-vdW-DF2": 1.43, "PBE0-D3(BJ)": 1.32, "r²SCAN": 1.37}, "r²SCAN+rVV10's_medians_with_the_gas's_zero-point_energy_eV": {"permeation": 1.75, "diffusion": 1.41}, "rough_permeability": {"about": "By transition-state theory at each cell's highest top alone: (kT/h) × (q_top/q_gas) × exp(−E/kT) × L²/(3V) ÷ RT. E is the barrier to permeation with no zero-point energy, L the path's repeat and V the cell's volume. q_top is the partition function of the gas's vibrations there, less the lowest, and q_gas the free ideal gas's in a unit volume, both from the bottoms of their wells. Every method takes r²SCAN+rVV10's vibrations. For a dilute gas, the flux through a film is this times the difference in pressure, divided by the thickness. It leaves out other paths and tops, tunnelling, the film's own motion and any change in the film on heating. It's therefore uncertain by a power of ten at best, and by many where the barrier is high, the film is cold or the cells differ.", "median_log10_of_mol_per_m_s_Pa": {"25 °C": {"r²SCAN+rVV10": -42.3, "rev-vdW-DF2": -42.4, "PBE0-D3(BJ)": -43.1, "r²SCAN": -43.6}, "200 °C": {"r²SCAN+rVV10": -31.5, "rev-vdW-DF2": -31.7, "PBE0-D3(BJ)": -32.0, "r²SCAN": -32.3}, "400 °C": {"r²SCAN+rVV10": -26.1, "rev-vdW-DF2": -26.3, "PBE0-D3(BJ)": -26.4, "r²SCAN": -26.7}}, "r²SCAN+rVV10's_in_each_cell": {"25 °C": [-39.8, -44.8, -32.3, -44.3, -42.3], "200 °C": [-30.0, -33.2, -25.3, -32.9, -31.5], "400 °C": [-25.1, -27.3, -21.8, -27.1, -26.1]}}, "by_cell": {"cell 1": {"search": "The potential tried 72 windows and relaxed 30 hops among 30 sites, in 11,809 force calls. The path repeats after 11.1 Å. DFT was run at 4 of its 7 tops, and at 0 of rival paths.", "highest_top": {"energy_above_the_free_gas_eV": {"r²SCAN+rVV10": 1.51, "rev-vdW-DF2": 1.66, "PBE0-D3(BJ)": 1.43, "r²SCAN": 1.56}, "r²SCAN+rVV10": {"it_is": "a converged saddle", "zero-point_energy_above_the_free_gas's_eV": 0.08, "gas's_wavenumbers_per_cm": [450, 880], "nearest_contacts_Å": "He···O 1.95, He···O 2.05, He···O 2.25, He···O 2.30, He···O 2.44, He···Sn 2.46", "gas's_Bader_charge": -0.04, "from_its_centre_to_the_untouched_film's_nearest_atom_Å": 1.54, "film's_largest_move_Å": "O 0.98", "film's_strain_energy_eV": 0.41, "part_of_that_which_stays_once_the_film_is_relaxed_without_the_gas_eV": 0.04, "film's_bonds_changed": {"made": {"Sn–O": 1}}, "film's_atoms_within_4_Å_of_that_centre": "O 0.35 -0.76 1.76; O -0.55 0.26 -1.95; O 1.90 1.20 0.02; O -2.07 -0.95 0.37; O -0.98 2.23 -0.10; Sn 0.65 1.96 -1.34; Sn -1.53 -1.43 -1.57; Sn 1.51 0.91 2.07; Sn -1.60 -0.52 2.42; Sn -2.24 1.61 -1.68; O 1.51 -3.05 0.79; O 3.12 -0.24 1.63; O -2.63 1.34 2.03; O -0.07 0.92 3.50; O -3.15 -0.16 -2.01; O -1.26 -3.39 -1.08; Sn 0.81 -2.57 2.66; O -0.71 2.65 -2.65; O -0.83 -3.42 1.71; Sn 3.91 0.56 -0.14"}}, "barrier_to_diffusion_eV": {"r²SCAN+rVV10": 1.16, "rev-vdW-DF2": 1.08, "PBE0-D3(BJ)": 1.18, "r²SCAN": 1.16}, "the_step_across_that_top_in_r²SCAN+rVV10": {"gas's_move_Å": 3.4, "film's_largest_move_Å": 0.5, "smallest_ring_found_that_the_gas_passes_through": "Sn₄O₄", "top_above_the_minima_on_its_two_sides,_at_the_relaxations'_settings_eV": [1.17, 0.53]}}, "cell 2": {"search": "The potential tried 75 windows and relaxed 54 hops among 35 sites, in 22,825 force calls. The path repeats after 15.2 Å. DFT was run at 2 of its 5 tops, and at 6 of rival paths.", "highest_top": {"energy_above_the_free_gas_eV": {"r²SCAN+rVV10": 1.81, "rev-vdW-DF2": 1.91, "PBE0-D3(BJ)": 1.76, "r²SCAN": 1.87}, "r²SCAN+rVV10": {"it_is": "a converged saddle", "zero-point_energy_above_the_free_gas's_eV": 0.09, "gas's_wavenumbers_per_cm": [580, 900], "nearest_contacts_Å": "He···O 1.96, He···O 1.98, He···O 2.10, He···Sn 2.18, He···O 2.40, He···Sn 2.47", "gas's_Bader_charge": -0.04, "from_its_centre_to_the_untouched_film's_nearest_atom_Å": 1.56, "film's_largest_move_Å": "O 0.45", "film's_strain_energy_eV": 0.48, "film's_bonds_changed": "none", "film's_atoms_within_4_Å_of_that_centre": "O 0.54 -0.93 -1.64; O -0.23 1.22 1.55; O -1.26 -1.60 0.52; Sn 1.92 0.48 -0.91; O 0.58 2.09 -1.03; Sn -1.89 0.13 1.58; O 1.30 -1.34 1.97; Sn -1.43 -1.86 -1.49; O 2.39 1.27 0.91; O -2.31 -0.01 -1.73; Sn -0.70 2.86 0.40; O -2.55 1.63 0.29; Sn 1.48 0.67 2.68; O 3.07 -1.27 0.00; O -1.09 -0.86 3.05; Sn -0.35 -2.71 2.13; O -3.64 -0.77 0.86; O 2.90 -0.53 -2.52; Sn -1.71 1.10 -3.34; Sn 1.31 -1.72 -3.29; O -0.54 -0.57 -3.92"}}, "barrier_to_diffusion_eV": {"r²SCAN+rVV10": 1.38, "rev-vdW-DF2": 1.43, "PBE0-D3(BJ)": 1.32, "r²SCAN": 1.37}, "the_step_across_that_top_in_r²SCAN+rVV10": {"gas's_move_Å": 4.6, "film's_largest_move_Å": 0.3, "smallest_ring_found_that_the_gas_passes_through": "Sn₄O₄", "top_above_the_minima_on_its_two_sides,_at_the_relaxations'_settings_eV": [0.75, 1.36]}}, "cell 3": {"search": "The potential tried 71 windows and relaxed 14 hops among 21 sites, in 6,603 force calls. The path repeats after 11.1 Å. DFT was run at 2 of its 4 tops, and at 0 of rival paths.", "highest_top": {"energy_above_the_free_gas_eV": {"r²SCAN+rVV10": 1.07, "rev-vdW-DF2": 1.13, "PBE0-D3(BJ)": 1.08, "r²SCAN": 1.14}, "r²SCAN+rVV10": {"it_is": "a converged saddle", "zero-point_energy_above_the_free_gas's_eV": 0.07, "gas's_wavenumbers_per_cm": [540, 640], "nearest_contacts_Å": "He···O 2.13, He···O 2.15, He···O 2.24, He···O 2.25, He···Sn 2.43, He···Sn 2.52", "gas's_Bader_charge": -0.04, "from_its_centre_to_the_untouched_film's_nearest_atom_Å": 1.83, "film's_largest_move_Å": "O 0.34", "film's_strain_energy_eV": 0.24, "film's_bonds_changed": "none", "film's_atoms_within_4_Å_of_that_centre": "O 0.83 -1.86 -0.63; O -1.79 1.17 0.20; O 0.38 1.51 -1.60; O 0.84 -0.42 2.04; Sn 0.79 -0.52 -2.24; Sn -0.39 1.04 2.26; O -1.23 -0.45 -2.46; Sn 0.97 -2.29 1.43; Sn -1.71 1.46 -1.87; O -2.67 -1.67 -0.07; O -2.02 -0.11 2.53; Sn -3.20 -0.08 0.89; O 3.49 -0.61 -0.34; O -0.94 -2.98 1.93; O 1.32 2.15 2.68; O -1.11 2.93 2.07; O 2.72 -0.82 -2.68; Sn 0.92 3.50 -1.57; O 0.26 -2.43 -3.10"}}, "barrier_to_diffusion_eV": {"r²SCAN+rVV10": 0.96, "rev-vdW-DF2": 0.98, "PBE0-D3(BJ)": 0.95, "r²SCAN": 0.96}, "the_step_across_that_top_in_r²SCAN+rVV10": {"gas's_move_Å": 4.0, "film's_largest_move_Å": 0.3, "smallest_ring_found_that_the_gas_passes_through": "Sn₅O₅", "top_above_the_minima_on_its_two_sides,_at_the_relaxations'_settings_eV": [0.97, 0.26]}}, "cell 4": {"search": "The potential tried 74 windows and relaxed 34 hops among 29 sites, in 18,575 force calls. The path repeats after 11.4 Å. DFT was run at 1 of its 6 tops, and at 3 of rival paths.", "highest_top": {"energy_above_the_free_gas_eV": {"r²SCAN+rVV10": 1.78, "rev-vdW-DF2": 1.84, "PBE0-D3(BJ)": 1.77, "r²SCAN": 1.85}, "r²SCAN+rVV10": {"it_is": "a converged saddle", "zero-point_energy_above_the_free_gas's_eV": 0.08, "gas's_wavenumbers_per_cm": [380, 900], "nearest_contacts_Å": "He···O 1.96, He···O 2.04, He···O 2.21, He···Sn 2.38, He···O 2.50, He···Sn 2.61", "gas's_Bader_charge": -0.05, "from_its_centre_to_the_untouched_film's_nearest_atom_Å": 1.56, "film's_largest_move_Å": "O 0.41", "film's_strain_energy_eV": 0.56, "film's_bonds_changed": "none", "film's_atoms_within_4_Å_of_that_centre": "O 1.09 -1.42 0.80; O -1.37 1.31 -0.76; O 1.19 1.72 0.70; Sn -0.42 0.34 -2.32; O -0.80 -1.59 -1.76; Sn -2.53 0.20 0.62; O -1.82 -1.70 0.82; Sn 1.84 0.09 1.91; O 1.52 -0.38 -2.16; Sn 1.17 -2.21 -1.37; Sn -0.54 2.79 0.50; O -1.85 1.67 1.70; Sn -0.20 -2.81 1.52; O 0.25 0.24 3.20; O 0.56 2.05 -2.71; O -3.25 -0.51 -1.08; O 0.41 -3.76 -0.32; Sn -2.71 -2.52 -1.07; O 3.61 0.85 1.08"}}, "barrier_to_diffusion_eV": {"r²SCAN+rVV10": 1.51, "rev-vdW-DF2": 1.51, "PBE0-D3(BJ)": 1.49, "r²SCAN": 1.51}, "the_step_across_that_top_in_r²SCAN+rVV10": {"gas's_move_Å": 6.9, "film's_largest_move_Å": 0.2, "smallest_ring_found_that_the_gas_passes_through": "Sn₄O₄", "top_above_the_minima_on_its_two_sides,_at_the_relaxations'_settings_eV": [1.28, 1.24]}}, "cell 5": {"search": "The potential tried 72 windows and relaxed 29 hops among 18 sites, in 14,875 force calls. The path repeats after 15.6 Å. DFT was run at 1 of its 7 tops, and at 2 of rival paths.", "highest_top": {"energy_above_the_free_gas_eV": {"r²SCAN+rVV10": 1.67, "rev-vdW-DF2": 1.64, "PBE0-D3(BJ)": 1.72, "r²SCAN": 1.75}, "r²SCAN+rVV10": {"it_is": "a converged saddle", "zero-point_energy_above_the_free_gas's_eV": 0.08, "gas's_wavenumbers_per_cm": [510, 760], "nearest_contacts_Å": "He···O 1.98, He···O 2.07, He···O 2.14, He···Sn 2.39, He···O 2.52, He···O 2.75", "gas's_Bader_charge": -0.04, "from_its_centre_to_the_untouched_film's_nearest_atom_Å": 1.44, "film's_largest_move_Å": "O 0.67", "film's_strain_energy_eV": 0.74, "film's_bonds_changed": "none", "film's_atoms_within_4_Å_of_that_centre": "O -0.87 1.67 0.61; O 1.79 -1.02 0.26; O -1.54 -0.57 -1.37; Sn 0.69 -1.62 -1.62; O -0.28 -2.50 0.08; O -0.49 -0.79 2.58; Sn -0.42 1.27 2.49; Sn 1.01 -2.16 1.78; O 1.69 1.58 1.99; O 2.34 -0.39 -2.03; O -0.69 2.56 -1.89; Sn -1.51 0.94 -2.75; Sn 3.07 0.15 1.28; Sn -3.29 -0.59 -0.49; O -0.01 -0.24 -3.41; Sn -0.74 3.59 0.22; O -3.62 0.06 1.47; O 2.59 -1.23 2.71; O 2.02 -3.16 -1.30"}}, "barrier_to_diffusion_eV": {"r²SCAN+rVV10": 1.7, "rev-vdW-DF2": 1.65, "PBE0-D3(BJ)": 1.74, "r²SCAN": 1.71}, "the_step_across_that_top_in_r²SCAN+rVV10": {"gas's_move_Å": 4.1, "film's_largest_move_Å": 0.2, "smallest_ring_found_that_the_gas_passes_through": "Sn₅O₅", "top_above_the_minima_on_its_two_sides,_at_the_relaxations'_settings_eV": [1.01, 1.33]}}}, "run_times": ["r²SCAN+rVV10 relaxation and vibrations of the free gas, in VASP (1 atoms): 45 s on 16 vCPUs (AMD EPYC).", "single points in r²SCAN+rVV10, then rev-vdW-DF2, then r²SCAN, then PBE0-D3(BJ), in VASP, 16 runs (1 to 106 atoms): 185 to 12,898 s each on 16 vCPUs (AMD EPYC, Intel Xeon).", "r²SCAN+rVV10 relaxation of the film alone, in VASP, 11 runs (105 atoms): 371 to 1,419 s each on 16 vCPUs (AMD EPYC, Intel Xeon).", "the search for sites and paths with the learned potential PET-MAD-S 1.6, 5 runs (106 atoms): 818 to 2,574 s each on 16 vCPUs (AMD EPYC, Intel Xeon).", "r²SCAN+rVV10 relaxation of the gas at a site, in VASP, 16 runs (106 atoms): 312 to 1,206 s each on 16 vCPUs (AMD EPYC, Intel Xeon).", "r²SCAN+rVV10 search for the saddle at a top, in VASP, 21 runs (106 atoms): 594 to 2,405 s each on 16 vCPUs (AMD EPYC, Intel Xeon).", "r²SCAN+rVV10 relaxations from both sides of the highest top, in VASP, 5 runs (106 atoms): 2,188 to 4,294 s each on 16 vCPUs (AMD EPYC, Intel Xeon).", "single points in r²SCAN+rVV10, in VASP, 10 runs (105 atoms): 632 to 1,674 s each on 16 vCPUs (AMD EPYC, Intel Xeon).", "r²SCAN+rVV10 vibrations of the gas in the held film, in VASP, 10 runs (106 atoms): 563 to 1,095 s each on 16 vCPUs (AMD EPYC, Intel Xeon)."]}